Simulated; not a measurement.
{"formula": "K2HgZnBr6", "space_group": "R3", "property": "Bader charges", "method": {"name": "r²SCAN+rVV10, with Bader's analysis of the density", "program": "our DFT code", "known_error": "In our tests on over 100 crystals, our DFT code's and VASP's mean charges of an element differed by 0.01 e in the median, and by about 0.3 e at most, in perchlorates, where our DFT code's match a calculation with all the electrons."}, "notes": ["Sites are numbered by element in the order of the structure's list, and are given only where an element's atoms differ by 0.05 e or more.", "A Bader charge is not an oxidation state: in a salt it's usually smaller, and in an alloy it also counts how the atoms share the space.", "Our own script averages the atoms' charges, and gives any maximum of the density on a bond between two like atoms of a non-metal or metalloid to those atoms.", "The values leave out spin–orbit coupling.", "The remaining notes are on the crystal's structure and ground state.", "The gap of a halide in r²SCAN+rVV10 is typically 25 to 35% too narrow, by our tests.", "With spin–orbit coupling a gap in r²SCAN+rVV10 is usually too narrow, so it needn't be nearer the real one than the gap without."], "caution": "The crystal's structure or ground state is in some doubt; see the notes after the results.", "structure": {"cell": {"a": 7.672, "c": 19.126}, "sites": [["K", "3a", 0, 0, 0], ["K", "3a", 0, 0, 0.492], ["Hg", "3a", 0, 0, 0.2224], ["Zn", "3a", 0, 0, 0.7228], ["Br", "9b", 0.0578, 0.7571, 0.8662], ["Br", "9b", 0.0838, 0.3327, 0.3648]], "relaxed_in": "r²SCAN+rVV10", "starting_structure": "a calculated one from the Alexandria database"}, "values": {"mean_charges_e": {"K": 0.86, "Hg": 0.68, "Zn": 1.03, "Br": -0.57}, "charges_of_unlike_sites_e": {"Br1": -0.52, "Br2": -0.62}, "mean_basin_volumes_Å3": {"K": 23.0, "Hg": 26.6, "Zn": 14.9, "Br": 39.5}}, "ground_state": {"method": "r²SCAN+rVV10", "program": "our DFT code", "energy_above_hull_meV_per_atom": 78, "magnetic_order": "none"}, "notes_on_the_results": {"notes": ["The remaining notes are on the crystal's structure and ground state.", "The crystal's relaxation moved far from the starting structure."]}, "run_times": {"this_property": ["Our DFT code, r²SCAN+rVV10 single point with Bader charges (10 atoms, 5×5×5 k-mesh): 19 s on 4 vCPUs (AMD EPYC)."]}}